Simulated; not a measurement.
{"fragment": "NH2NH", "formula": "H3N2", "covered_by": "F*, 8 in the cell, or 7.8 a nm²", "face": "Ir(111)", "about": "Part of a network of reactions for the thermal atomic layer deposition of Ir on itself. The slab was cut from the crystal at rev-vdW-DF2's lattice (a = 3.859 Å), and is 11.1 Å thick, with its lowest 67% of atoms held. In rev-vdW-DF2's tests of this slab with Cl, CO and an adatom, a finer k-mesh than the energies' moved an energy of adsorption by up to 0.02 eV (1.0%), a wider cell (where the site was the same) by 0.05 eV (2.3%), and more held layers by 0.06 eV (2.9%), where the percentages are of those energies' mean size.", "method": "Plane-wave PAW DFT in our DFT code. rev-vdW-DF2 made the structures and vibrations, from starts that learned potentials proposed, and r²SCAN+rVV10, optB88-vdW and RPBE are single points on those structures. optB88-vdW is close kin to rev-vdW-DF2, so their agreement shows little. RPBE has no dispersion, so it binds large fragments too weakly, to the slab and to each other. A star marks what is adsorbed. Energies are electronic, with no zero-point energy unless they say so. PET-MAD ran with D3 dispersion. The slab is Ir96, with its lowest 64 atoms held, in a cell of 1.03 nm² by 27.5 Å, with a dipole correction. Its k-mesh is 2×2 shifted for structures and 3×3 shifted for energies, which are extrapolated from a Gaussian smearing of 0.2 eV. Each energy had a search for lower electronic states. rev-vdW-DF2's also tested for a magnet, and the other methods have spin only where it found one. In a bond or a structure the slab's atoms are marked (s) and the layer's (l), and z is from the slab's highest atom under the layer alone. Atoms count as bonded within 1.22 times the sum of their covalent radii plus 0.1 Å, and hollows of different stacking aren't told apart. Wavenumbers are with the slab held still, so by the reduced mass the stretch of a bond to one of its atoms is too low, by up to about half where that atom is much the lighter. The layer is held still too, so the stretch of a heavy atom's bond to one of its light atoms can be several times too low. The layer's copies are spectators, and whatever the equation names is added to them. Every structure has that same count, which stay whole on the slab but are arranged anew, and its energy is taken against the layer alone, as its own search arranged it, which needn't be the lowest way. What is added can squeeze the spectators into the rest of a small cell, which can cost more than on a wide face at this coverage. Only a metal atom that is added, bare or in a complex, may bond to spectators, and not if one of its ligands is their like. Any other bond to one counts as another species, and so as another step. Whether such a layer would form, or last at a process's temperature, isn't tested here.", "the_layer_alone_in_rev-vdW-DF2": {"copies_by_their_bonds": {"F to 1 Ir": 8}}, "known_errors": ["Against 9 binding energies of H, O and small molecules on Ru, Rh and Ir, derived from measurements, the mean absolute error was 0.33 eV (29% of the mean size) in rev-vdW-DF2, 0.49 (43%) in r²SCAN+rVV10, 0.33 (29%) in optB88-vdW and 0.29 (25%) in RPBE. In rev-vdW-DF2, all of them were too strong. RPBE's error is mostly that of NH₃ and two alkanes, which it binds too weakly or not at all. In rev-vdW-DF2, 7 differences between them of over 0.2 eV (0.61 on average) were 25% off, and 100% had the right sign. So rev-vdW-DF2 missed our pass mark (0.2 eV and 25%, with differences under 50% off and 85% right in sign). Trends between faces are barely tested. No measured case had a halogen, a precursor or a large ligand, or was on Mo or a compound.", "That check is of clean faces. Among spectators only two values were checked, water's binding among O on Ru and CO's barrier to burning among O on Rh (with 0.44 of a layer, against the measured 0.5), and the mean absolute error was 0.18 eV (20% of the mean size) in rev-vdW-DF2, 0.33 (37%) in r²SCAN+rVV10, 0.18 (21%) in optB88-vdW and 0.27 (30%) in RPBE. These are too few for a pass.", "A lower arrangement may exist. A fragment that is no step's reactant has seldom had such a start.", "Of 161 random states and tops on covered faces, a search twice as long from another seed found one lower by over 0.1 eV for 29 (18%), by 1.12 eV at most, and only a higher one for 25. It found one for 1 of the 2 that had none.", "In 14 random cases with no spin in the narrower cells, VASP's r²SCAN+rVV10 gave the saddles' heights over their two ends within 0.008 eV of this program's on average (1.0% of their mean size), and 0.04 eV at worst."], "search": "The learned potential PET-MAD relaxed 72 starts, and then 32 changes to the lowest. Another learned potential relaxed the lowest again. DFT relaxed 3 of the proposed structures.", "reaction": "2 NH3(g) → NH2NH* + 1.5 H2(g)", "its_energy_eV": {"covered": {"rev-vdW-DF2": -0.86, "r²SCAN+rVV10": -0.96, "optB88-vdW": -0.83, "RPBE": 0.27, "range": "1.23 eV, 168% of their mean size (0.13 eV without RPBE)", "signs": "differ, but only by RPBE's"}, "clean": {"rev-vdW-DF2": 0.34, "r²SCAN+rVV10": 0.27, "optB88-vdW": 0.41, "RPBE": 1.41}}, "rise_from_the_clean_face_eV": {"rev-vdW-DF2": -1.21, "r²SCAN+rVV10": -1.24, "optB88-vdW": -1.24, "RPBE": -1.14, "range": "0.10 eV, 8% of their mean size (0.03 eV without RPBE)", "signs": "agree"}, "in_rev-vdW-DF2": {"bonded": "N to 2 Ir; N to 1 Ir", "bonded_on_the_clean_face": "N to 2 Ir; N to 1 Ir", "bonds_to_the_slab_Å": {"N1–Ir(s)": [2.1, 2.1], "N3–Ir(s)": [2.12]}, "own_bonds_Å": {"N1–H2": 1.04, "N1–N3": 1.44, "N3–H4": 1.04, "N3–H5": 1.04}, "bader_charge_e": 0.12, "bader_charges_e": {"N1": -0.64, "H2": 0.47, "N3": -0.68, "H4": 0.48, "H5": 0.48}, "work_function_eV": {"the_layer_alone": 7.64, "with_it": 6.79}, "wavenumbers_cm-1": "267 279 395 454 577 800 828 942 1086 1213 1274 1533 3058 3161 3217", "to_the_nearest_spectators_Å": ["H5–F(l) 1.82", "H4–F(l) 1.83", "H2–F(l) 2.00"], "structure_Å": "N1 0.00 0.00 1.58; H2 -0.60 0.34 2.35; N3 1.21 -0.70 1.94; H4 0.99 -1.60 2.42; H5 1.88 -0.06 2.42; Ir(s) -0.87 -1.03 -0.03; Ir(s) 0.45 1.27 -0.03; Ir(s) 1.87 -1.08 -0.04; F(l) 3.17 1.16 1.99; F(l) 0.58 -3.32 1.99; F(l) -2.28 1.32 1.93"}, "run_times": ["a search for a fragment's layers with the learned potential PET-MAD (118 atoms): 2,085 s on 16 vCPUs (AMD EPYC).", "anneals by molecular dynamics, and relaxations with a learned potential, and not DFT (104 atoms): 139 s on one shared H100.", "relaxations with a learned potential, and not DFT, 2 runs (104 to 109 atoms): 1 to 2 s each on one shared H100.", "rev-vdW-DF2 relaxation of a slab in our DFT code, 7 runs (104 to 109 atoms): 63 to 330 s each on 16 vCPUs (AMD EPYC, Intel Xeon).", "rev-vdW-DF2 single point on a slab in our DFT code, with a search for lower electronic states, 3 runs (104 to 109 atoms): 214 to 519 s each on 16 vCPUs (AMD EPYC, Intel Xeon).", "a search for a fragment's poses with the learned potential PET-MAD (101 atoms): 131 s on 16 vCPUs (AMD EPYC).", "a search for a fragment's poses among spectators with the learned potential PET-MAD (109 atoms): 337 s on 16 vCPUs (Intel Xeon).", "r²SCAN+rVV10 single point on a slab in our DFT code, with a search for lower electronic states, 2 runs (104 to 109 atoms): 203 to 864 s each on 16 vCPUs (AMD EPYC, Intel Xeon).", "optB88-vdW single point on a slab in our DFT code, with a search for lower electronic states, 2 runs (104 to 109 atoms): 80 to 91 s each on 16 vCPUs (AMD EPYC).", "RPBE single point on a slab in our DFT code, with a search for lower electronic states, 2 runs (104 to 109 atoms): 52 to 82 s each on 16 vCPUs (AMD EPYC, Intel Xeon).", "rev-vdW-DF2 force constants of an adsorbate by finite differences in our DFT code (109 atoms): 1,734 s on 16 vCPUs (Intel Xeon)."]}